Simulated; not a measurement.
{"formula": "PbSnTe2", "space_group": "R-3m", "property": "infrared spectrum", "method": {"name": "r²SCAN+rVV10, from the harmonic vibrations at Γ and the Born charges, with the response to a field in r²SCAN", "program": "dft", "known_error": "In our tests of r²SCAN on 200 measured infrared and Raman lines of 41 crystals, half of the frequencies were within 1.6% and nine in ten within 7%, soft ones worst, but no intensity was compared with a measurement."}, "notes": ["By symmetry, the optical modes are A1g + Eg, seen in Raman spectra alone; and 2A2u + 2Eu, seen in infrared spectra alone.", "The lines are at their harmonic, transverse frequencies. Stability away from Γ wasn't calculated. Intensities are areas, averaged over directions and for a mole of the formula as it's written. A relative one has the largest as 100, and is null where symmetry forbids the line. Brackets give the direction of the field that is absorbed. Only the main shares of the kinetic energy are given.", "The remaining notes are on the crystal's structure and ground state.", "Without spin–orbit coupling, the gap in r²SCAN+rVV10 of a compound of Pb, Bi or Po can be far wider than the real one, as it is in PbTe and Bi₂Te₃.", "With spin–orbit coupling a gap in r²SCAN+rVV10 is usually too narrow, so it needn't be nearer the real one than the gap without."], "caution": "Some of these results are doubtful; see the notes after them.", "structure": {"cell": {"a": 4.534, "c": 22.218}, "sites": [["Pb", "3a", 0, 0, 0], ["Sn", "3b", 0, 0, 0.5], ["Te", "6c", 0, 0, 0.2473]], "relaxed_in": "r²SCAN+rVV10", "starting_structure": "a calculated one from the Materials Project"}, "values": {"infrared_active_lines": 4, "strongest_line_cm-1": 16, "its_intensity_km_per_mol": 2448, "total_intensity_km_per_mol": 3675, "highest_polar_longitudinal_frequency_cm-1": 126, "lines": [{"frequency_cm-1": 16, "symmetry": "Eu (⊥ c)", "relative_intensity": 100, "raman_active": false, "kinetic_energy": "Te 56%, Sn 22%, Pb 22%"}, {"frequency_cm-1": 20, "symmetry": "A2u (∥ c)", "relative_intensity": 47, "raman_active": false, "kinetic_energy": "Te 56%, Pb 34%"}, {"frequency_cm-1": 64, "symmetry": "Eu (⊥ c)", "relative_intensity": 2, "raman_active": false, "kinetic_energy": "Sn 57%, Pb 42%"}, {"frequency_cm-1": 100, "symmetry": "Eg", "relative_intensity": null, "raman_active": true, "kinetic_energy": "Te 100%"}, {"frequency_cm-1": 109, "symmetry": "A1g", "relative_intensity": null, "raman_active": true, "kinetic_energy": "Te 100%"}, {"frequency_cm-1": 111, "symmetry": "A2u (∥ c)", "relative_intensity": 2, "raman_active": false, "kinetic_energy": "Sn 69%, Pb 31%"}]}, "ground_state": {"method": "r²SCAN+rVV10", "program": "dft", "energy_above_hull_meV_per_atom": 5, "magnetic_order": "none"}, "notes_on_the_results": {"notes": ["The Born charges, as means over directions and each element's atoms, are 6.60 for Pb, 6.57 for Sn and −6.58 for Te.", "The polar mode at 16 cm⁻¹ is so soft that a small error in the forces would move it far.", "The lowest vibration at Γ, at 16 cm⁻¹, is too near zero to tell whether the crystal would distort.", "Spin–orbit coupling closes the gap in r²SCAN+rVV10, so these values, which leave it out, may be far off."]}, "run_times": {"this_property": ["r²SCAN+rVV10 finite-difference Γ-point phonons with their ground state, 2 runs (4 atoms): 11 s (256 k-points) and 26 s (1,323 k-points) on 16 vCPUs (AMD EPYC).", "r²SCAN DFPT permittivity and Born charges with their ground state (4 atoms, 256 k-points, 1,372-point k-mesh for the density and further k-points of its own for the field's response): 2.9 min on 4 vCPUs (AMD EPYC).", "Together these used 21 vCPU-minutes."]}}